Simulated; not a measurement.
{"formula": "RbBa2LaTe4", "space_group": "P2/m", "property": "refractive index and optical absorption", "method": {"name": "r²SCAN+rVV10 by independent particles, moved to HSE06's gap, without excitons, local fields, phonons or spin–orbit coupling", "program": "dft", "known_error": "In our tests on 54 crystals with direct gaps over 1.2 eV, it missed the refractive index measured below the gap by 3% on average, while Abbe numbers were about a quarter too high, and absorption near the edge was often only half the measured."}, "notes": ["If p, d or f levels of Te form a band edge, spin–orbit coupling mixes them, which can brighten a weak or forbidden transition, though not one that parity forbids, and can shrink the spread between polarisations. r²SCAN+rVV10 misplaces the f levels of La, so the transitions from or to them are unreliable.", "The onsets share the error of HSE06's gap. In our tests on 150 semiconductors to which it gave 1 to 4 eV, HSE06 missed the measured gap by 0.3 eV on average, and was up to about 1 eV too narrow in ionic ones.", "The remaining notes are on the crystal's structure and ground state.", "The gap in r²SCAN+rVV10 is typically 20 to 30% too narrow, by our tests.", "With spin–orbit coupling a gap in r²SCAN+rVV10 is usually too narrow, so it needn't be nearer the real one than the gap without."], "caution": "Some of these results are doubtful; see the notes after them.", "values": {"refractive_index_at_long_wavelengths": 2.43, "electronic_permittivity": 5.92, "refractive_index_at_589_nm": 2.76, "refractive_index_at_589_nm_by_polarisation": {"at 44° from c": 2.67, "along b": 2.72, "at 26° from a": 2.89}, "birefringence_at_long_wavelengths": 0.106, "birefringence_at_589_nm": 0.225, "abbe_number": null, "onset_of_direct_absorption_at_1_per_μm_eV": 2.38, "onset_above_band_gap_eV": 0.79, "onset_of_direct_absorption_at_10_per_μm_eV": 2.58, "direct_absorption_at_589_nm_per_μm": 0.13, "efficiency_of_an_ideal_solar_cell_0.5_μm_thick_by_direct_absorption_percent": 11.2}, "structure": {"cell": {"a": 8.355, "b": 4.872, "c": 8.542, "beta": 108.71}, "sites": [["Rb", "1a", 0, 0, 0], ["Ba", "1e", 0.5, 0.5, 0], ["Ba", "1g", 0.5, 0, 0.5], ["La", "1f", 0, 0.5, 0.5], ["Te", "2m", 0.2338, 0, 0.73], ["Te", "2n", 0.244, 0.5, 0.2707]], "relaxed_in": "r²SCAN+rVV10", "starting_structure": "a calculated one from the Alexandria database"}, "ground_state": {"method": "r²SCAN+rVV10", "program": "dft", "energy_above_hull_meV_per_atom": 68, "magnetic_order": "none"}, "notes_on_the_results": {"notes": ["Every transition is moved up by 0.33 eV, which makes the least direct gap 1.59 eV, as in HSE06. That is also its band gap.", "The transition across r²SCAN+rVV10's least direct gap, at Γ, is weak: its Kane energy 2|p|²/m is 0.03 eV, as a mean over polarisations. The first transition at that point whose mean Kane energy is 1 eV or more lies 0.93 eV higher.", "Direct absorption that is under 1 per μm, but can still matter in a thick piece, begins at the least direct gap of 1.59 eV.", "Some polarisation reaches 1 per μm at 2.36 eV, and at 2.50 eV all of them do, a spread of 0.14 eV. The first polarisation lies at 27° from a and the last at 50° from c, 85° apart.", "Up to 9 eV, the mean ε₂, smoothed by 0.1 eV, has a peak of 7.6 at 5.1 eV.", "Light of 589 nm lies above the direct gap, so the index there is the real part of a complex one, which we haven't tested and which can change fast with the wavelength. The mean index rises by 0.5457 from 656 to 486 nm, for an Abbe number of 3.2, which doesn't count, since the crystal absorbs at or near those wavelengths.", "Sunlight (AM1.5G) offers 25.7 mA/cm² above the band gap of 1.59 eV, of which a film 500 nm thick on a mirror, with no reflection at its front, absorbs 9.6. With only the radiative loss of a perfect absorber with that gap, a film's efficiency would be 11.2%.", "Spin–orbit coupling, which is left out, narrows the least direct gap by 0.26 eV, and may move the onsets by as much. The absorption at 589 nm could then be much stronger."]}, "run_times": {"this_property": ["HSE06 single point with band energies (8 atoms, 54 k-points, bands at 4 k-points): 33 s on 16 vCPUs (Intel Xeon).", "r²SCAN+rVV10 single point with independent-particle optics (8 atoms, 54 k-points, 129 bands, k·p interpolation between the k-points): 98 s on 4 vCPUs (Intel Xeon).", "r²SCAN+rVV10 single point with independent-particle optics (8 atoms, 54 k-points, 1 k-point for the optics, 37 empty bands): 44 s on 4 vCPUs (Intel Xeon).", "Together these used 18 vCPU-minutes."]}}